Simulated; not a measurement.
{"formula": "Hf2ZrPd4Sb4", "space_group": "I-42m", "property": "Mössbauer parameters", "of": {"nucleus": "121Sb"}, "method": {"name": "r²SCAN", "program": "our DFT code", "known_error": "In our tests its isomer shifts missed 16 measured ones by 0.5 mm/s on average, and its quadrupole couplings missed 83 measured ones of various elements, three of them Sb's, by 10% in the median."}, "notes": ["The parameters are for atoms at rest. Velocities are for the γ ray of 37.13 keV. The coupling is eQVzz, for the ground level's tabulated quadrupole moment Q of −543 mb (Stone, IAEA, INDC(NDS)-0833, 2021). A site's number counts its element's sites in the structure's order.", "The isomer shift is against InSb, from the density at the nucleus by a straight line that is fitted to the measured shifts of 16 sites. In our tests that line put InSb itself at +0.47 mm/s, and not at zero. How well it ranks similar crystals hasn't been tested.", "Spin–orbit coupling is left out, which can move the gradients at and beside Hf and Sb. In our tests it moved some heavy elements' by next to nothing, and Bi's in Bi₂Se₃ by over half.", "Where the asymmetry is near 1, the signs and Vzz's axis say little."], "caution": "The crystal's structure or ground state is in some doubt; see the notes after the results.", "values": {"sites": {"Sb1": {"isomer_shift_mm_per_s": 1.74, "quadrupole_coupling_mm_per_s": -1.47, "Vzz_1e21_V_per_m2": 3.36, "asymmetry": 0.49, "Vzz_axis": "at right angles to c"}, "Sb2": {"isomer_shift_mm_per_s": 1.9, "quadrupole_coupling_mm_per_s": 3.16, "Vzz_1e21_V_per_m2": -7.22, "asymmetry": 0.81, "Vzz_axis": "at right angles to c"}}, "mean_isomer_shift_mm_per_s": 1.82}, "structure": {"cell": {"a": 6.336, "c": 12.452}, "sites": [["Hf", "4d", 0, 0.5, 0.25], ["Zr", "2a", 0, 0, 0], ["Pd", "8i", 0.2407, 0.2407, 0.13], ["Sb", "4c", 0, 0.5, 0], ["Sb", "4e", 0, 0, 0.2606]], "relaxed_in": "r²SCAN", "starting_structure": "a calculated one from the Open Quantum Materials Database"}, "ground_state": {"method": "r²SCAN", "program": "our DFT code", "energy_above_hull_meV_per_atom": 0, "magnetic_order": "none"}, "repeats": [{"of": "a Mössbauer calculation", "report": ["Mössbauer parameters of ¹²¹Sb, by VASP in r²SCAN, for the crystal at rest and without moments. Every atom is held where it was in our DFT code's calculation of the quadrupole splitting.", "Sb1: quadrupole coupling eQVzz −1.52 mm/s, from Vzz = +3.46 at right angles to c and η = 0.46.", "Sb2: quadrupole coupling eQVzz +3.16 mm/s, from Vzz = −7.22 at right angles to c and η = 0.77.", "Vzz is in 10²¹ V/m², and the coupling is for Q = −543 mb.", "Spin–orbit coupling is left out, which can move the gradients at and beside Hf and Sb.", "By ABINIT in r²SCAN, with every atom held where it was in our DFT code's calculation, the isomer shift of ¹²¹Sb is +1.84 mm/s at Sb1 and +1.98 mm/s at Sb2, with a mean of +1.91. ABINIT freezes the core electrons, so it has a straight-line calibration of its own, which misses 16 measured sites by 0.62 mm/s on average.", "ABINIT's shift is for our DFT code's structure, and comes from a line of its own, fitted to nearly the same measured crystals. The number of sites follows from the structure, which the repeat holds, so it isn't checked."]}], "notes_on_the_results": {"notes": ["By Löwdin's projections, Sb1's valence shell holds 1.57 s and 3.79 p electrons, of which the p orbital along the axis of Vzz holds 1.25 electrons, and the two across it 1.27 each on average; Sb2's valence shell holds 1.54 s and 3.69 p electrons, of which the p orbital along the axis of Vzz holds 1.28 electrons, and the two across it 1.20 each on average. These counts move charge from anions to cations, so they compare only between sites with like neighbours, and to about 0.03 electron. In our tests an imbalance of under 0.2 electron followed the gradient poorly. In a few test crystals an s electron was worth about −19 mm/s of shift, and a p electron +1.", "The remaining notes are on the crystal's structure and ground state.", "Without spin–orbit coupling, a narrow gap in r²SCAN of a compound of Sb, Te, Hg or Tl can be too wide as well as too narrow."]}, "run_times": {"this_property": ["Our DFT code, r²SCAN single point with electric field gradients (11 atoms, 147 k-points): 21 s on 4 vCPUs (AMD EPYC).", "Our DFT code, r²SCAN single point (11 atoms, 147 k-points): 29 s on 4 vCPUs (AMD EPYC).", "Together these used 3.3 vCPU-minutes."]}}